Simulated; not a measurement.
{"formula": "In2TeSe2", "space_group": "I4_1md", "property": "effective masses", "method": {"name": "r²SCAN+rVV10 without spin–orbit coupling or phonons, as the bare bands' conductivity masses, averaged over each edge's carriers at 300 K", "program": "The DFT code and BoltzTraP2 26.3.1", "known_error": "In our tests against HSE06 with spin–orbit coupling, r²SCAN's mean masses were 8% off for the electrons of 12 semiconductors and 13% off for the holes of nine, which were mostly too light."}, "notes": ["A carrier's mass is the harmonic mean over directions.", "The distance to the next band is the least at one k-point, among the states within 0.1 eV of the edge.", "Spin–orbit coupling on its heavy atoms can change the masses markedly.", "Spin–orbit coupling splits a degenerate valence top, and can make the holes' density-of-states mass lighter.", "The remaining notes are on the crystal's structure and ground state.", "The gap in r²SCAN+rVV10 is typically 20 to 30% too narrow, by our tests.", "With spin–orbit coupling a gap in r²SCAN+rVV10 is usually too narrow, so it needn't be nearer the real one than the gap without."], "structure": {"cell": {"a": 7.698, "c": 11.449}, "sites": [["In", "8b", 0, 0.23, 0], ["Te", "4a", 0, 0, 0.5946], ["Se", "8b", 0, 0.2457, 0.2263]], "relaxed_in": "r²SCAN+rVV10", "starting_structure": "a calculated one, made by putting other elements into a structure from the Materials Project or the Crystallography Open Database and relaxing it with the learned potential PET-OMat"}, "values": {"electron_mass_mₑ": 0.21, "electron_masses_by_direction_mₑ": {"in the ab plane": 0.2, "along c": 0.21}, "electron_density_of_states_mass_mₑ": 0.2, "effective_density_of_conduction_states_at_300_K_per_cm3": 2.2e+18, "conduction_bottom_at": "Γ", "distance_to_the_next_conduction_band_eV": 0.47, "hole_mass_mₑ": 2.0, "hole_masses_by_direction_mₑ": {"in the ab plane": 2.0, "along c": 2.1}, "hole_density_of_states_mass_mₑ": 2.8, "effective_density_of_valence_states_at_300_K_per_cm3": 1.2e+20, "valence_top_at": "Γ", "distance_to_the_next_valence_band_eV": 0.0}, "ground_state": {"method": "r²SCAN+rVV10", "program": "dft", "energy_above_hull_meV_per_atom": 7, "magnetic_order": "none"}, "notes_on_the_results": {"notes": ["Two bands meet at the valence top."]}, "run_times": {"this_property": ["r²SCAN+rVV10 single point with band energies (10 atoms, 3×3×3 k-mesh, bands at 27 k-points): 22 s on 4 vCPUs (AMD EPYC).", "r²SCAN+rVV10 single point with band energies, 5 runs (10 atoms, 3×3×3 k-mesh): from 13 s (bands at 54 k-points) to 42 s (bands at 136 k-points) on 16 vCPUs, summing to 2.6 min.", "BoltzTraP2, band interpolation and Boltzmann transport (10 atoms, 3 bands, 281 irreducible k-points): 6 s on 4 vCPUs (AMD EPYC).", "Together these used 44 vCPU-minutes."]}}